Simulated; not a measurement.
{"formula": "Fe2O3", "space_group": "Pbcn", "property": "electric field gradients and quadrupole couplings", "method": {"name": "r²SCAN+U (U = 2.5 eV on Fe)", "program": "dft", "known_error": "In our tests on 74 crystals, none a known magnet or with a U, 83 quadrupole couplings lay typically 10% from the measured ones, but small ones can be far off, and in four salts with nearly degenerate d orbitals Fe's Mössbauer splittings were mostly 1.6 to 3 times too large."}, "notes": ["The gradients are for atoms at rest. Vzz is the tensor's principal value of largest size. A coupling is the size of eQVzz/h, for the isotope's tabulated quadrupole moment Q (Stone, IAEA, INDC(NDS)-0833, 2021). A site's number counts its element's sites in the structure's order.", "The gradients are those of the magnetic state, whose order, uneven filling of the orbitals or slight distortion can give a site a gradient or an asymmetry that the structure's symmetry forbids. Where it makes a site's atoms differ, the largest is given. An NQR line leaves out the hyperfine field of that order, which would split it.", "The remaining notes are on the crystal's structure and ground state.", "A real form can lie above another if it is made at high pressure or temperature. DFT can also misrank two forms, as r²SCAN puts rutile above anatase, and hcp Co above bcc.", "In our tests on oxides, the gap in r²SCAN with a U missed measured ones by 0.5 eV on average, and was about as often too wide as too narrow.", "r²SCAN+U can choose the wrong magnetic order, or give one to a crystal that really has none."], "structure": {"cell": {"a": 7.423, "b": 5.07, "c": 5.242}, "sites": [["Fe", "8d", 0.113, 0.2479, 0.0274], ["O", "4c", 0, 0.9527, 0.25], ["O", "8d", 0.1538, 0.393, 0.4001]], "relaxed_in": "r²SCAN+U (U = 2.5 eV on Fe)", "starting_structure": "a calculated one from the Materials Project"}, "values": {"sites": {"Fe": {"Vzz_1e21_V_per_m2": 3.96, "asymmetry": 0.63}, "O1": {"Vzz_1e21_V_per_m2": -3.76, "asymmetry": 0.16, "Vzz_axis": "at 72° to its shortest bond (to Fe)", "isotope": "17O", "quadrupole_coupling_size_MHz": 2.32, "highest_NQR_line_MHz": 0.694}, "O2": {"Vzz_1e21_V_per_m2": -4.0, "asymmetry": 0.07, "Vzz_axis": "at 73° to its shortest bond (to Fe)", "isotope": "17O", "quadrupole_coupling_size_MHz": 2.48, "highest_NQR_line_MHz": 0.742}}}, "ground_state": {"method": "r²SCAN+U", "program": "dft", "energy_above_hull_meV_per_atom": 58, "magnetic_order": "antiferromagnetic"}, "notes_on_the_results": {"notes": ["By Löwdin's projections, O1's p orbital along the axis of Vzz holds 1.79 electrons, and the two across it 1.70 each on average; O2's p orbital along the axis of Vzz holds 1.79 electrons, and the two across it 1.71 each on average. These counts move charge from anions to cations, so they compare only between sites with like neighbours, and to about 0.03 electron. So small an imbalance says little about the gradient.", "The remaining notes are on the crystal's structure and ground state.", "The crystal lies 58 meV per atom above another structure of this formula, a measured one (COD 2101167) in space group R-3c."]}, "run_times": {"this_property": ["r²SCAN+U single point with electric field gradients (20 atoms, 200 k-points, spin-polarised): 30 s on 16 vCPUs (Intel Xeon).", "r²SCAN+U single point (20 atoms, 200 k-points, spin-polarised): 42 s on 16 vCPUs (AMD EPYC).", "Together these used 19 vCPU-minutes."]}}